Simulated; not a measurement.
{"formula": "Ba2RuO5", "space_group": "I4mm", "property": "spin–orbit splittings at the band edges", "method": {"name": "r²SCAN with spin–orbit coupling", "program": "dft", "known_error": "In our tests on 11 semiconductors with no atom heavier than tellurium, r²SCAN's split-off energies were typically 5% under the measured ones (in Carrier and Wei, arXiv:cond-mat/0403409), while its gaps are usually too narrow, and its spin splittings have had only one test against measurement (Sakano et al., arXiv:1205.3005)."}, "notes": ["The bands, and so the gap, were made self-consistent with spin–orbit coupling, with no atom moved.", "Coordinates of k are in the reciprocal axes of the conventional cell."], "caution": "Some of these results are doubtful; see the notes after them.", "structure": {"cell": {"a": 6.156, "c": 7.36}, "sites": [["Ba", "4b", 0, 0.5, 0], ["Ru", "2a", 0, 0, 0.2005], ["O", "2a", 0, 0, 0.9704], ["O", "8c", 0.2062, 0.2062, 0.2802]], "relaxed_in": "r²SCAN", "starting_structure": "a calculated one from the Alexandria database"}, "values": {"r²SCAN_gap_without_the_coupling_eV": 0.61, "r²SCAN_gap_with_the_coupling_eV": 0.58, "valence_top_at": "near k = (0.02, 0.02, 0)", "conduction_bottom_at": "near k = (0.71, 0, 0)", "valence_spin_splitting_meV": 5, "valence_spin_splitting_coefficient_α_eV_Å": 0.08, "conduction_spin_splitting_meV": 29}, "ground_state": {"method": "r²SCAN", "program": "dft", "energy_above_hull_meV_per_atom": 106, "magnetic_order": "none"}, "notes_on_the_results": {"notes": ["r²SCAN's gap with the coupling, 0.58 eV, is well under HSE06's with spin–orbit coupling, 1.99, which can make the spin splittings many times too large.", "Without the coupling, neither edge is a threefold level that lies clear of the other bands, so no split-off energy is given.", "Spins at the valence edge: the band's two branches lie 4.9 meV apart. The edge lies 0.030 Å⁻¹ from Γ, where time reversal makes them meet, and 1.3 meV higher than the band there. Near Γ they part by 2αk, with a linear coefficient α of 0.08 eV Å across [0 0 1] and next to nothing along it. The spins circle round the point at right angles to k, in Rashba's pattern. Their component along any one axis makes up at most 50% of their squared length, with each direction of k weighted by its splitting squared. Rashba's pattern makes up 100% of the spins' squared length, with the same weights.", "Spins at the conduction edge: the band's two branches lie 29 meV apart. The edge is a valley away from the k-points at which time reversal makes them meet, so it has no linear coefficient.", "The remaining notes are on the crystal's structure and ground state.", "Another structure of this formula, one from OQMD in space group P4/mmm, lies 34 meV per atom below the crystal.", "At its size, the gap in r²SCAN is typically 20 to 40% too narrow, by our tests, and can be under half the real one."]}, "run_times": {"this_property": ["r²SCAN+SOC single point with band energies (8 atoms, 5×5×5 k-mesh, with a search for the band edges over many further k-points): 13 s on 16 vCPUs (AMD EPYC)."]}}